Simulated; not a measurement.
{"formula": "Y6CoNi", "space_group": "Pmc2_1", "property": "Bader charges", "method": {"name": "r²SCAN, with Bader's analysis of the density", "program": "our DFT code", "known_error": "In our tests on over 100 crystals, our DFT code's and VASP's mean charges of an element differed by 0.01 e in the median, and by about 0.3 e at most, in perchlorates, where our DFT code's match a calculation with all the electrons."}, "notes": ["Sites are numbered by element in the order of the structure's list, and are given only where an element's atoms differ by 0.05 e or more.", "A Bader charge is not an oxidation state: in a salt it's usually smaller, and in an alloy it also counts how the atoms share the space.", "Our own script averages the atoms' charges, and gives any maximum of the density on a bond between two like atoms of a non-metal or metalloid to those atoms.", "The remaining notes are on the crystal's structure and ground state.", "r²SCAN puts the magnetic metals Cr, Fe and Co too low in energy beside many of their compounds, so one that has been made can seem unstable, most of all where that element is among its competing phases.", "r²SCAN can give a metal moments that are too large, or that the real one lacks, and can choose the wrong order."], "caution": "Some of these results are doubtful; see the notes after them.", "values": {"mean_charges_e": null}, "structure": {"cell": {"a": 9.695, "b": 6.326, "c": 6.875}, "sites": [["Y", "2a", 0, 0.1078, 0], ["Y", "2b", 0.5, 0.3934, 0.0826], ["Y", "4c", 0.1785, 0.4314, 0.3735], ["Y", "4c", 0.3154, 0.0721, 0.716], ["Co", "2a", 0, 0.2935, 0.6583], ["Ni", "2b", 0.5, 0.191, 0.4308]], "relaxed_in": "r²SCAN", "starting_structure": "a calculated one from the Materials Project"}, "ground_state": {"method": "r²SCAN", "program": "our DFT code", "energy_above_hull_meV_per_atom": 17, "magnetic_order": "ferromagnetic"}, "notes_on_the_results": {"notes": ["A run for this analysis departs from the ground state's: a moment differs by 2.16 μB. So one of the two isn't converged, or they are in different states. For that reason its figures, which follow, don't count as the crystal's values.", "Bader charges, in e, as each element's mean: Y +0.88, Co −2.71 and Ni −2.56.", "Where an element's atoms differ, their charges by site are: Y1 +1.01, Y2 +1.03, Y3 +0.78 and Y4 +0.84.", "The atoms' regions have mean volumes, in Å³, of: Y 23.9, Co 33.8 and Ni 33.3."]}, "run_times": {"this_property": ["Our DFT code, r²SCAN single point with Bader charges (16 atoms, 240 k-points, spin-polarised): 20 min on 16 vCPUs (AMD EPYC)."]}}